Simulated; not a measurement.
{"formula": "K2LiAlH6", "space_group": "R-3m", "property": "point defect", "of": {"defect": "Mg on Li's site"}, "method": {"name": "HSE06 supercell at one k-point, with the atoms held where r²SCAN left them after a search in PBEsol, and corrected for its size", "program": "VASP 6.6.1, with our DFT code for the band gap and the permittivities, and pydefect 0.10.1 for the correction"}, "notes": ["Charges from +1 to −1 were calculated, in a supercell of 60 atoms whose images lie 9.6 Å apart. There, at one mean-value k-point, away from Γ, VASP relaxed ten defect structures with PBEsol, and then, with r²SCAN, the best at each charge that the defect held. A relaxation stops, often at its first step in the second functional, once it is predicted to gain under 4 meV more in the first or 8 meV in the second, and that gain is counted. One that runs out of steps may have up to 50 meV left. The size correction (after Kumagai and Oba) uses a static permittivity of 7.5 to 8.3 by axis.", "Only the nearest neighbours are listed, so longer bonds may be left out.", "The remaining notes are on the crystal's structure and ground state.", "The gap in r²SCAN is typically 20 to 30% too narrow, by our tests."], "caution": "Some of these results are doubtful; see the notes after them.", "structure": {"cell": {"a": 5.564, "c": 27.142}, "sites": [["K", "6c", 0, 0, 0.127], ["K", "6c", 0, 0, 0.2863], ["Li", "6c", 0, 0, 0.4075], ["Al", "3a", 0, 0, 0], ["Al", "3b", 0, 0, 0.5], ["H", "18h", 0.1445, 0.8555, 0.4608], ["H", "18h", 0.1512, 0.8488, 0.0372]], "relaxed_in": "r²SCAN", "starting_structure": "a calculated one from the Materials Project"}, "values": {"host_band_gap_eV": 3.69, "stable_charges": [1, 0], "transition_levels": [{"charges": "+1/0", "above_valence_band_eV": 3.59, "below_conduction_band_eV": 0.1, "kind": "shallow donor"}]}, "ground_state": {"method": "r²SCAN", "program": "our DFT code", "energy_above_hull_meV_per_atom": 0, "magnetic_order": "none"}, "notes_on_the_results": {"notes": ["VASP then ran HSE06 on two of the defect's structures and on the perfect cell, with the atoms held. Those are the states that were stable in r²SCAN or might become so, and the hybrid hasn't tested any other charge. The valence-band top is the perfect cell's highest level, moved by r²SCAN's step from its k-point to the true top, and the gap of 3.7 eV is HSE06's by our DFT code.", "As the Fermi level rises through the gap, the defect's charge goes from +1 to 0. (+1/0) is shallow: no deeper state of its electron was found, and a hydrogen-like model with a calculated band mass of 0.45 free-electron masses binds it by roughly 0.1 eV. No negative state was found to be stable in the gap.", "Counting from the valence-band top, the study from r²SCAN's energies, in the same gap, has (+1/0) shallow, about 0.1 eV from the conduction-band bottom by a hydrogen-like model.", "At a charge of +1, it has 6 H at 1.91 to 1.99 Å, where Li had 6 H at 2.01 Å.", "At a charge of −1 the extra electrons spread widely from each of the search's usual starting structures that settled in PBEsol, whose conduction band lies too low. So four distorted starting structures were relaxed again at a k-point where that band lies 0.37 eV higher. The lowest structure that kept those electrons localised wasn't the best at that charge back at the usual k-point. A DX centre isn't ruled out.", "A shallow level's depth isn't the hybrid's own, since the model takes its mass and permittivity from the study in r²SCAN. HSE06 often makes so wide a gap too narrow, by a few tenths of an eV or, in the widest, by over 2 eV, so levels may lie further from one edge or both than is given, and one just inside the true gap may be missed."], "on_the_method": {"known_error": "Twenty donors' levels were 0.13 eV from measured ones on average, but the eight deeper than 0.1 eV were 0.3 off and the worst 1.2."}}, "run_times": {"this_property": ["Our DFT code, r²SCAN single point (20 atoms, 32 k-points): 5 s on 4 vCPUs (AMD EPYC).", "Our DFT code, HSE06 single point with band energies (20 atoms, 25 k-points, bands at 1 k-point): 47 s on 16 vCPUs (AMD EPYC).", "Our DFT code, r²SCAN single point with band energies (20 atoms, 108 k-points, bands at 4 k-points): 7 s on 4 vCPUs (AMD EPYC).", "Our DFT code, r²SCAN DFPT Γ-point phonons, permittivity and Born charges with their ground state (20 atoms, 32 k-points, further k-points of its own for the field's response): 18 s on 16 vCPUs (AMD EPYC).", "pydefect, finite-size charge corrections, 12 runs: 2 to 3 s each on 4 vCPUs (AMD EPYC), summing to 25 s.", "Its runs, timed or not, include those on the perfect crystal, and the semilocal search for the defect's structures."]}}